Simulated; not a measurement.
{"formula": "RbHg2S2Br", "space_group": "P2_1/m", "property": "orbital make-up of the electronic states", "method": {"name": "r²SCAN+rVV10, with Löwdin's projections of the states", "program": "our DFT code", "known_error": "In our tests on 61 crystals, our DFT code and VASP agreed within 0.05 eV on a centre and 1 point on a share nine times in ten, but another choice of orbitals often changes a share by 10 to 60% of itself, and typically moves a centre by 0.1 eV, or by 0.3 for an early metal's d and 0.7 for a metal's p."}, "notes": ["Our DFT code projects the states on free atoms' orbitals, made orthogonal by Löwdin's method, and our own script averages over energy, so counts and shares are approximate.", "A shell's centre is the mean energy of the middle 80% of its filled states, over all its element's atoms, and its marks are the means around their 10% and 90% points. Its count includes its share of the bonds, so a formally empty shell has one too.", "Energies are from the valence-band top, and states are counted down to −17 eV. A shell may have gaps between its marks, so its centre is a mean and needn't be a level. Weight in a distant band can pull a mark far out, and the centre too.", "The shares of the highest filled and the lowest empty state are means over any states that are degenerate with them. Those within 0.3 eV can differ, since a flatter band nearby can outweigh that state.", "These states are calculated without spin–orbit coupling, which would split Br 4p, Hg 5d and Rb 4p.", "The remaining notes are on the crystal's structure and ground state.", "The gap in r²SCAN+rVV10 is typically 20 to 30% too narrow, by our tests."], "caution": "Some of these results are doubtful; see the notes after them.", "values": {"filled_shells": {"Rb 4p": {"electrons_per_atom": 6.0, "centre_eV": -9.46, "lower_mark_eV": -9.5, "upper_mark_eV": -9.4}, "Hg 5d": {"electrons_per_atom": 9.9, "centre_eV": -6.2, "lower_mark_eV": -7.0, "upper_mark_eV": -5.4}, "S 3p": {"electrons_per_atom": 4.9, "centre_eV": null, "lower_mark_eV": null, "upper_mark_eV": -0.4}, "Br 4p": {"electrons_per_atom": 5.8, "centre_eV": -0.99, "lower_mark_eV": -1.7, "upper_mark_eV": -0.6}}, "shares_within_0.3_eV_of_the_valence_band_top_percent": {"S 3p": 83, "Br 4p": 7, "Hg 5d": 7, "the rest": 4}, "shares_within_0.3_eV_of_the_conduction_band_bottom_percent": {"S 3p": 41, "Hg 5d": 6, "the rest": 53}, "shares_of_the_highest_filled_state_percent": {"S 3p": 84, "Hg 5d": 8, "Br 4p": 5, "the rest": 3}, "shares_of_the_lowest_empty_state_percent": {"S 3p": 37, "Hg 5d": 9, "the rest": 53}}, "structure": {"cell": {"a": 6.695, "b": 6.774, "c": 9.334, "beta": 108.94}, "sites": [["Rb", "2e", 0.2158, 0.25, 0.0113], ["Hg", "4f", 0.3047, 0.5027, 0.6341], ["S", "2e", 0.065, 0.25, 0.6371], ["S", "2e", 0.4563, 0.25, 0.382], ["Br", "2e", 0.7342, 0.25, 0.0504]], "relaxed_in": "r²SCAN+rVV10", "starting_structure": "a calculated one from the Alexandria database"}, "ground_state": {"method": "r²SCAN+rVV10", "program": "our DFT code", "energy_above_hull_meV_per_atom": 84, "magnetic_order": "none"}, "notes_on_the_results": {"notes": ["Part of S 3p lies far down, among the s bands, which pull its lower mark down to −5.5 eV, and can pull its centre too, which comes out at −1.89 eV, so neither is given as a value.", "The highest energy at which Rb 4p holds most of the states is −9.32 eV, and the next band begins 1.65 eV above that.", "The rest of the states lies in shells that aren't named, such as most elements' outer s, or in no orbital, as between the atoms. At the conduction-band bottom it is so large that the named shells are a poor description. Most metals' empty p shells aren't projected on, so their neighbours' counts and shares take in part of that weight."]}, "run_times": {"this_property": ["Our DFT code, r²SCAN+rVV10 single point with density of states (12 atoms, 48 k-points, 504-point k-mesh for the density of states): 44 s on 16 vCPUs (Intel Xeon)."]}}